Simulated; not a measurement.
{"formula": "In4Ga", "space_group": "P4/nbm", "property": "plasma frequency and Fermi velocity", "method": {"name": "r²SCAN", "program": "The DFT code and BoltzTraP2 26.3.1", "known_error": "In our tests on 28 metals, its plasma frequencies missed the measured ones by 13% in the median and were mostly too high, most of all in the magnets Fe and FeSn, at 1.7 and 2.6 times the measured."}, "notes": ["BoltzTraP2 interpolated the bands from 3586 irreducible k-points. The sums over the Fermi surface are at 300 K, without spin–orbit coupling. The plasma frequency is Drude's, unscreened. All electrons are taken to have one mean free path λ, which isn't calculated. Correlations that make electrons heavier are left out."], "values": {"plasma_frequency_eV": 7.17, "rms_fermi_velocity_1e5_m_per_s": 10.5, "resistivity_times_mean_free_path_1e-16_ohm_m2": 10.6, "lowest_plasma_frequency_eV": 6.89, "highest_plasma_frequency_eV": 7.3, "resistivity_times_mean_free_path_along_best_axis_1e-16_ohm_m2": 10.3, "resistivity_times_mean_free_path_along_worst_axis_1e-16_ohm_m2": 11.3}, "structure": {"origin_choice": 2, "cell": {"a": 6.454, "c": 6.09}, "sites": [["In", "8m", 0.0755, 0.9245, 0.2743], ["Ga", "2a", 0.25, 0.25, 0]], "relaxed_in": "r²SCAN", "starting_structure": "a calculated one from the Alexandria database"}, "ground_state": {"method": "r²SCAN", "program": "dft", "energy_above_hull_meV_per_atom": 27, "magnetic_order": "none"}, "notes_on_the_results": {"notes": ["The plasma frequency is 7.30 eV in the ab plane and 6.89 along c, with a root mean square of 7.17. On their own k-mesh, these sums have 0.46 states per eV and atom at the Fermi level.", "The resistivity times λ is 10.3 × 10⁻¹⁶ Ω m² in the ab plane and 11.3 along c, with a harmonic mean of 10.6."]}, "run_times": {"this_property": ["r²SCAN single point with band energies (10 atoms, 180 k-points, bands at 42 k-points): 14 s on 4 vCPUs (AMD EPYC).", "r²SCAN single point with band energies, 11 runs (10 atoms, 180 k-points): from 6 s (bands at 216 k-points) to 64 s (bands at 1,793 k-points) on 16 vCPUs, summing to 4.1 min.", "BoltzTraP2, band interpolation and Boltzmann transport, 5 runs (10 atoms, 10 bands): from 12 s (42 irreducible k-points) to 28 s (1,320 irreducible k-points) on 4 vCPUs (Intel Xeon), summing to 98 s.", "BoltzTraP2, band interpolation and Boltzmann transport (10 atoms, 10 bands, 3,586 irreducible k-points): 69 s on 32 vCPUs (Intel Xeon).", "Together these used 1.8 vCPU-hours."]}}